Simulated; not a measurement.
{"step": "Ru(PF2)2(PF3)* → Ru(PF2)2* + PF3*", "face": "Ru(0001)", "about": "Part of a network of reactions for the thermal atomic layer deposition of Ru on itself. The slab was cut from the crystal at rev-vdW-DF2's lattice (a = 2.711, c = 4.276 Å), and is 6.4 Å thick, with its lowest 50% of atoms held. In rev-vdW-DF2's tests of this slab with Cl, CO and an adatom, a finer k-mesh than the energies' moved an energy of adsorption by up to 0.01 eV (0.5%), a wider cell (where the site was the same) by 0.01 eV (0.6%), and more held layers by 0.07 eV (3.3%), where the percentages are of those energies' mean size.", "method": "Plane-wave PAW DFT in our DFT code. rev-vdW-DF2 made the structures and vibrations, from starts that learned potentials proposed, and r²SCAN+rVV10, optB88-vdW and RPBE are single points on those structures. optB88-vdW is close kin to rev-vdW-DF2, so their agreement shows little, and RPBE has no dispersion, so it binds large fragments too weakly. A star marks what is adsorbed. Each fragment is alone in its cell on a clean face, where a film that grows is crowded and rough. Energies are electronic, with no zero-point energy unless they say so. The slab is Ru100, with its lowest 50 atoms held, in a cell of 1.59 nm² by 22.5 Å, with a dipole correction. Its k-mesh is 2×2 shifted for structures and 3×3 shifted for energies, which are extrapolated from a Gaussian smearing of 0.2 eV. Each energy had a search for lower electronic states. rev-vdW-DF2's also tested for a magnet, and the other methods have spin only where it found one. Wavenumbers are with the slab held still, so by the reduced mass the stretch of a bond to one of its atoms is too low, by up to about half where that atom is much the lighter. Reactants and products are each at their lowest found, and apart, from runs that aren't among those timed here. Atoms count as bonded within 1.22 times the sum of their covalent radii plus 0.1 Å, and hollows of different stacking aren't told apart.", "search": "The learned potential PET-MAD began 18 scans and 40 guesses with the bonds half made, and refined the lowest, which it also tried at 24 other places. Another learned potential climbed from 32 copies of the lowest tops. DFT tried 2 of the lowest paths, and a lower one may exist. Moves between sites and conformers are taken to be faster than the step. One calculator jumped between all these structures, which is the likely cause of any warning on its trajectory's energy.", "known_errors": ["Against 15 barriers of small molecules on Ru, Rh, Ir and NiAl, derived from measurements (three are those of functionals that match molecular beams, one of them RPBE), the mean absolute error was 0.41 eV (46% of the mean size) in rev-vdW-DF2, 0.50 (55%) in r²SCAN+rVV10, 0.35 (39%) in optB88-vdW and 0.16 (18%) in RPBE. On average rev-vdW-DF2 put the 7 from the gas 0.56 eV (77%) too low, the 5 splittings on the surface 0.29 eV (31%) too low and the 3 recombinations 0.28 eV (22%) too high. In rev-vdW-DF2, 29 differences between them of over 0.2 eV (0.87 on average) were 58% off, and 86% had the right sign. So rev-vdW-DF2 missed our pass mark (0.2 eV and 25%, with differences under 50% off and 85% right in sign). RPBE met it. Trends between faces are barely tested. No measured case had a halogen, a precursor or a large ligand, or was on Mo or a silicide.", "In all 26 whole reactions that were checked against tabulated enthalpies (of metal halides, carbonyls and RuO₄), all four methods put the way from the gaseous precursor to the film too far uphill, by a mean 1.6 to 1.9 eV a molecule (47% to 57% of the mean size). Their spread doesn't show this error, and how it's shared among the steps is unknown.", "A random 162 steps were searched again on PET-MAD alone, about three times as hard and from another seed. In rev-vdW-DF2 its top was over 0.1 eV lower (about 14% of a typical barrier) in 24, and that much higher in 11. Only 10 of the lower ones were converged saddles that lead to the products, and those were at most 0.5 eV lower.", "As a test of the program alone, VASP made r²SCAN+rVV10 single points on the same structures for 1099 steps of smaller fragments without spin. Its barriers differed from our DFT code's by a mean 0.004 eV (0.6% of their mean size), and by at most 0.03."], "outcome": "The top is a saddle that was converged on DFT's forces, with a negative curvature along its mode. DFT relaxations from its two sides gave the structures before and after it. Those could stop at 0.05 eV/Å, so either may be a shelf and no true minimum. The Ru–F distance is already 2.52 Å in the minimum before this saddle, which is past what counts as a bond. DFT also followed that first stretch, and its top lies 0.20 eV lower in rev-vdW-DF2.", "top_above_the_reactants_eV": {"rev-vdW-DF2": 0.45, "r²SCAN+rVV10": 0.54, "optB88-vdW": 0.44, "RPBE": 0.44, "range": "0.10 eV, 21% of their mean size (0.10 eV without RPBE)"}, "reaction_energy_eV": {"rev-vdW-DF2": 0.1, "r²SCAN+rVV10": 0.17, "optB88-vdW": 0.09, "RPBE": -0.09, "range": "0.26 eV, 231% of their mean size (0.08 eV without RPBE)", "signs": "differ, but only by RPBE's"}, "rates": {"about": "By transition-state theory, at kT/h over the highest in free energy of the top and the two sides, with no tunnelling, diffusion or count of equivalent paths. Where two fragments meet, a constant is per site, and is to be multiplied by both coverages. The adsorbate's atoms vibrate harmonically on a rigid slab, with imaginary modes and those under 50 cm⁻¹ raised to that, which understates the entropy of what is loosely bound.", "°C": [200, 300, 400], "forward": {"rev-vdW-DF2_zero_point_change_to_the_top_eV": -0.01, "rev-vdW-DF2_prefactor_over_the_top_at_300_°C_per_s": "8.1e+12", "log10_rate_constant_per_s": {"rev-vdW-DF2": [8.2, 9.0, 9.6], "r²SCAN+rVV10": [7.2, 8.2, 8.9], "optB88-vdW": [8.3, 9.2, 9.7], "RPBE": [8.3, 9.2, 9.7], "range": [1.1, 1.0, 0.8], "range_without_RPBE": [1.1, 1.0, 0.8]}}, "backward": {"rev-vdW-DF2_zero_point_change_to_the_top_eV": -0.02, "rev-vdW-DF2_prefactor_over_the_top_at_300_°C_per_s": "3.0e+12", "log10_rate_constant_per_s": {"rev-vdW-DF2": [8.8, 9.5, 9.9], "r²SCAN+rVV10": [8.7, 9.3, 9.8], "optB88-vdW": [8.9, 9.5, 10.0], "RPBE": [7.0, 7.9, 8.6], "range": [1.9, 1.6, 1.4], "range_without_RPBE": [0.2, 0.2, 0.2]}}}, "in_rev-vdW-DF2": {"apart": {"Ru(PF2)2(PF3)*": "Ru to 3 Ru; P to 1 Ru; P to 3 Ru (×2)", "Ru(PF2)2*": "Ru to 3 Ru; P to 3 Ru (×2)", "PF3*": "P to 1 Ru"}, "along_the_path": {"before": {"eV_against_the_top_on_the_structures_mesh": -0.2, "parting_Ru1–F5_Å": 2.52, "bonded": "Ru to 3 Ru; P to 1 Ru; P to 2 Ru (×2)"}, "top": {"eV_against_the_top_on_the_structures_mesh": 0.0, "parting_Ru1–F5_Å": 2.75, "bonded": "Ru to 4 Ru; P to 1 Ru; P to 3 Ru (×2)"}, "after": {"eV_against_the_top_on_the_structures_mesh": -0.29, "parting_Ru1–F5_Å": 2.76, "bonded": "Ru to 4 Ru; P to 1 Ru; P to 3 Ru (×2)"}}, "at_the_top": {"bonds_to_the_slab_Å": {"Ru1–Ru(s)": [2.38, 2.45, 2.86, 3.09], "P3–Ru(s)": [2.2], "P7–Ru(s)": [2.27, 2.63, 2.85], "P10–Ru(s)": [2.31, 2.71, 2.82]}, "own_bonds_Å": {"F2–P3": 1.58, "P3–F4": 1.58, "P3–F5": 1.61, "Ru1–P7": 2.38, "F6–P7": 1.63, "P7–F8": 1.62, "Ru1–P10": 2.34, "F9–P10": 1.63, "P10–F11": 1.61}, "bader_charge_e": -0.43, "bader_charges_e": {"Ru1": 0.14, "F2": -0.8, "P3": 2.3, "F4": -0.8, "F5": -0.8, "F6": -0.79, "P7": 1.35, "F8": -0.8, "F9": -0.79, "P10": 1.34, "F11": -0.79}, "work_function_eV": {"clean": 5.29, "with_it": 5.59}, "d_band_centre_of_the_bonded_atoms_when_clean_eV": -1.46, "largest_move_of_a_slab_atom_Å": 0.18, "wavenumbers_cm-1": "85i 25 42 45 54 60 88 95 117 129 148 155 172 187 192 195 204 212 226 296 345 347 354 389 403 486 700 702 719 734 748 801 807", "structure_Å": "Ru1 0.00 0.00 1.90; F2 -2.40 3.66 3.05; P3 -2.87 2.33 2.31; F4 -4.23 2.14 3.10; F5 -2.01 1.33 3.23; F6 2.54 1.11 3.18; P7 1.59 1.77 2.03; F8 1.15 3.01 2.97; F9 -2.57 -1.99 2.83; P10 -1.13 -2.05 2.09; F11 -0.51 -3.00 3.24; Ru(s) -0.07 -2.50 0.09; Ru(s) -1.56 -0.18 0.02; Ru(s) -0.10 2.18 0.06; Ru(s) 1.44 -0.24 0.01; Ru(s) -2.81 2.21 0.12; Ru(s) 2.64 2.20 0.06; Ru(s) -2.82 -2.54 0.04"}}, "notes": ["Whatever has over nine atoms other than H is in a wider cell than the rest. Each energy is taken against its own cell's clean slab."], "doubts": ["Some of these results are doubtful; see the notes after them."], "notes_on_the_results": {"doubts": ["Ru(PF2)2(PF3)* has a ligand that touches its Ru only by another atom than the usual P, which is 3.34 Å away."]}, "run_times": ["a search for a fragment's poses with the learned potential PET-MAD (111 atoms): 1,048 s on 16 vCPUs (AMD EPYC).", "a search for a step's saddles with the learned potential PET-MAD (111 atoms): 3,203 s on 16 vCPUs (AMD EPYC).", "rev-vdW-DF2 search for a saddle and its ends in our DFT code, with the learned potential PET-MAD choosing the steps, 3 runs (111 atoms): 2,488 to 5,564 s each on 16 vCPUs (AMD EPYC).", "rev-vdW-DF2 relaxation of a slab in our DFT code (100 atoms): 82 s on 16 vCPUs (AMD EPYC).", "rev-vdW-DF2 single point on a slab in our DFT code, with a search for lower electronic states, 3 runs (100 to 111 atoms): 38 to 764 s each on 16 vCPUs (AMD EPYC).", "r²SCAN+rVV10 single point on a slab in our DFT code, with a search for lower electronic states, 2 runs (100 to 111 atoms): 295 to 911 s each on 16 vCPUs (AMD EPYC, Intel Xeon).", "optB88-vdW single point on a slab in our DFT code, with a search for lower electronic states, 2 runs (100 to 111 atoms): 97 to 99 s each on 16 vCPUs (AMD EPYC).", "RPBE single point on a slab in our DFT code, with a search for lower electronic states, 2 runs (100 to 111 atoms): 71 to 75 s each on 16 vCPUs (AMD EPYC).", "searches for saddles and their ends with a learned potential, and not DFT (111 atoms): 38 s on one shared H100.", "rev-vdW-DF2 force constants of an adsorbate by finite differences in our DFT code, 2 runs (111 atoms): 1,034 to 1,556 s each on 16 vCPUs (AMD EPYC, Intel Xeon)."]}